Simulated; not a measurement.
{"material": "amorphous SiO₂/largely crystalline HfO₂ with an oxide layer of 75% Nb and 25% Sn", "family": "dipole layers between amorphous silica and largely crystalline hafnia", "design": {"dopant": "Nb", "codopant": "Sn", "share": 25}, "added_cations_1e14_per_cm2": {"Nb": 5.44, "Sn": 1.81}, "method": "Learned potentials made this structure. NEP89 quenched the two films, and PET-MAD relaxed them, and then, with every mass set to 25 u, melted the middle of the stack at 5000 K, held it at 3200 K for 4.5 ps, cooled it to 1400 K in 9 ps and then to 100 K, and relaxed it. r²SCAN at 500 eV (PAW, Γ point, dipole correction) then relaxed it for up to 12 steps, towards 0.12 eV/Å. Atoms tagged 0 stayed where the potentials put them, and those tagged 2 moved as one body. The undoped stacks' and crystalline oxides' values were calculated beforehand in the DFT code, with the same PAW files. A threshold shift is the vacuum step of a blank, which is the same stack with a layer of HfO₂, less this stack's.", "check_against_measurements": "This method missed its check: for six elements, differences between mean shifts were 0.32 V off, where 0.25 was allowed and predicting no change gives 0.44. That supports a large change's direction, and not its size. The other quantities are unchecked. No measured shift was compared for Nb. No measured shift was compared for Sn.", "limits": "There is no silicon channel, gate metal or fixed charge, and the layer was put at the interface by hand. The potentials have no explicit long-range electrostatics. PET-MAD's energies favour large dipoles more than r²SCAN's do, so it probably exaggerates differences between layers. The slab's free faces can set its gap. The melt's height is fixed by an assumed volume for each oxide, which the added thickness mostly repeats.", "note": "This is one small glass. Its step scatters from glass to glass by 0.6 to 1.2 V, depending on the layer, so only the mean of many is a prediction. A state's shares are as the DFT code divides it among the atoms, and another division would give other shares.", "zero_of_the_shifts": "The blank only adds HfO₂ to HfO₂, which should shift nothing, yet its vacuum step lies 0.26 ± 0.05 V from that of the stack with no layer, for an unknown cause. So the zero of these shifts is unsure by about that much, and those from the blank were mostly more negative than the measured ones. This layer's mean shift is negative from the blank and positive from the stack with no layer, so the calculation doesn't show which way it moves a threshold.", "threshold_shift_of_all_cells_V": {"mean": -0.261, "standard_error": 0.077, "cells": 123, "mean_from_the_stack_with_no_layer": 0.012}, "r2SCAN": {"vacuum_step_hafnia_less_silica_eV": -1.81, "slab_gap_eV": 3.383, "highest_filled_state_shares": {"Si": 0.0, "O": 0.95, "Hf": 0.03, "Nb": 0.01, "Sn": 0.01}, "lowest_empty_state_shares": {"Si": 0.0, "O": 0.29, "Hf": 0.03, "Nb": 0.67, "Sn": 0.01}, "threshold_shift_V": -0.592, "largest_force_left_eV_per_angstrom": 0.078, "dopants": {"Nb": {"effective_coordination_number": 4.89, "oxygen_bond_angstrom": 1.929, "share_of_its_oxygens_on_Si": 0.26, "share_of_its_oxygens_on_Hf": 0.52}, "Sn": {"effective_coordination_number": 4.44, "oxygen_bond_angstrom": 1.962, "share_of_its_oxygens_on_Si": 0.56, "share_of_its_oxygens_on_Hf": 0.22}}, "Si_O_Si_bridges": 42, "oxygens_on_one_Si": 12, "O_O_bonds": 0}, "structure_from_the_learned_potentials": {"cell_angstrom": [10.5, 10.5, 30.0], "elements": "Si O O O O O Si Si Si O O Si O O O O Si O Si O O Si Si O O O Si O O Si O O Si Si O Si O Si O O Si Si Si O O O O O Si O O O O O O O O O Si O O O Si O Si O Si O O O Si O Hf Hf Hf O O O O O O O O O O O O Hf Hf Hf O O Hf Hf Hf O Hf Hf O Hf Hf O O O O O Hf O O O Hf Hf O Hf O O O Hf O Hf O O O O O O O O Hf O O O O O O Hf Hf Hf O Hf O O O O Nb O O O O Nb O Sn O O Nb Sn O O O Nb O O O Nb O O Nb O O O O", "tags": "111000101110100101011000000101000111100011001001010100101011011010010101222211222112211111121122212121211122111121112212211112222212212122211122111111111111111111111111111", "positions_angstrom": [[8.976, 6.487, 11.016], [9.128, 5.274, 9.965], [3.771, 9.963, 9.601], [1.648, 9.165, 5.748], [3.771, 7.743, 5.37], [7.476, 1.032, 6.011], [9.324, 5.558, 14.828], [8.667, 5.42, 8.424], [7.022, 6.154, 13.337], [10.177, 9.38, 12.412], [5.574, 3.264, 11.56], [5.131, 8.196, 6.157], [9.352, 1.37, 12.618], [7.151, 5.95, 8.304], [3.136, 3.356, 7.313], [1.632, 7.692, 13.449], [9.757, 3.975, 6.402], [7.672, 6.078, 11.879], [4.71, 3.02, 7.285], [8.62, 5.028, 16.175], [1.986, 4.213, 9.593], [0.182, 9.459, 6.364], [2.316, 7.725, 6.066], [6.136, 0.165, 8.033], [9.752, 8.157, 6.027], [8.655, 4.036, 7.59], [6.038, 0.501, 6.474], [0.126, 0.516, 10.36], [9.465, 2.635, 5.596], [2.364, 3.589, 11.074], [4.958, 1.707, 6.347], [1.26, 6.576, 5.647], [10.224, 6.617, 6.212], [3.334, 8.89, 10.76], [9.938, 3.071, 17.35], [4.928, 2.353, 10.392], [1.318, 7.684, 18.619], [5.891, 5.716, 7.315], [1.317, 1.88, 8.615], [0.708, 3.971, 7.119], [5.397, 10.232, 9.403], [1.316, 7.409, 15.031], [0.189, 0.71, 8.774], [9.818, 6.382, 7.783], [2.569, 6.89, 15.921], [0.458, 9.828, 7.94], [9.933, 0.17, 5.648], [1.769, 8.788, 11.102], [9.016, 1.282, 6.364], [1.015, 3.16, 11.816], [6.062, 6.858, 6.141], [5.632, 0.912, 10.494], [9.345, 1.273, 7.985], [4.539, 5.926, 8.207], [3.673, 7.454, 10.076], [2.402, 7.455, 7.676], [8.536, 7.855, 10.271], [9.585, 5.311, 5.474], [9.623, 0.177, 11.584], [3.241, 4.5, 12.143], [4.741, 8.423, 7.728], [4.217, 9.209, 12.09], [7.5, 8.948, 10.854], [5.104, 2.772, 8.83], [0.732, 8.166, 12.184], [5.697, 9.625, 5.651], [1.774, 3.389, 8.184], [10.381, 6.829, 11.758], [5.662, 4.224, 6.716], [5.961, 0.55, 13.906], [3.788, 7.325, 8.483], [6.19, 8.931, 9.934], [4.327, 4.528, 24.19], [7.827, 9.781, 24.208], [6.076, 1.864, 23.093], [7.827, 0.749, 22.816], [2.527, 7.19, 20.907], [7.134, 10.138, 20.264], [6.078, 8.486, 24.578], [4.328, 3.275, 22.605], [7.83, 8.53, 22.623], [7.134, 7.486, 18.69], [7.799, 2.124, 15.833], [6.074, 5.675, 24.623], [6.073, 0.43, 24.629], [4.41, 2.583, 14.346], [6.122, 2.089, 20.939], [5.854, 5.719, 18.451], [2.751, 0.741, 19.266], [4.223, 8.4, 20.465], [4.33, 7.029, 19.022], [4.327, 0.748, 22.808], [7.9, 8.366, 20.405], [0.938, 3.397, 20.378], [4.326, 9.782, 24.205], [0.826, 0.749, 22.809], [0.826, 4.53, 24.196], [7.702, 3.382, 20.418], [4.329, 8.528, 22.622], [2.44, 5.948, 19.001], [7.825, 4.528, 24.194], [1.129, 2.018, 18.971], [2.576, 0.432, 24.626], [4.528, 9.99, 19.259], [9.924, 0.406, 16.891], [3.881, 4.868, 17.903], [2.578, 7.118, 23.102], [9.573, 3.236, 24.569], [9.547, 2.728, 20.861], [4.37, 2.073, 18.997], [4.331, 3.356, 20.542], [0.75, 8.368, 20.463], [9.58, 8.488, 24.579], [6.126, 0.785, 19.074], [6.049, 7.587, 21.032], [6.97, 10.128, 17.481], [7.827, 6.004, 22.81], [9.576, 1.867, 23.097], [5.664, 7.049, 13.601], [9.578, 7.119, 23.104], [2.578, 5.677, 24.623], [2.626, 2.043, 20.989], [9.769, 9.244, 19.414], [9.57, 7.285, 21.043], [5.276, 1.431, 16.66], [2.578, 3.236, 24.561], [0.822, 3.276, 22.612], [9.578, 0.431, 24.63], [2.577, 1.865, 23.092], [7.826, 3.276, 22.608], [5.862, 4.633, 20.2], [9.576, 5.676, 24.624], [0.828, 6.001, 22.809], [0.742, 4.918, 19.164], [0.827, 8.527, 22.622], [4.268, 3.353, 16.45], [0.827, 9.783, 24.204], [6.077, 7.119, 23.102], [6.075, 3.234, 24.562], [0.222, 9.176, 17.466], [2.795, 4.586, 20.508], [2.556, 2.54, 16.796], [4.328, 6.001, 22.805], [2.577, 8.489, 24.576], [8.144, 3.62, 17.304], [0.252, 6.187, 15.118], [2.299, 9.737, 20.493], [9.064, 8.0, 16.867], [1.811, 0.018, 17.643], [0.745, 1.753, 16.905], [9.444, 4.379, 13.733], [10.448, 2.765, 13.378], [0.766, 8.759, 15.633], [8.237, 10.372, 10.815], [5.533, 9.257, 13.457], [4.414, 6.845, 15.274], [4.171, 4.899, 14.988], [5.95, 6.872, 16.568], [8.219, 6.647, 14.314], [7.319, 8.299, 16.858], [7.059, 8.735, 12.395], [6.991, 9.204, 15.17], [4.372, 8.804, 14.852], [6.654, 0.712, 15.707], [6.156, 4.092, 17.142], [8.012, 4.74, 18.877], [4.768, 3.911, 13.211], [6.463, 4.67, 13.681], [3.334, 2.31, 10.75], [7.56, 2.225, 18.743], [0.677, 2.091, 15.025]]}, "structure_after_r2SCAN": {"cell_angstrom": [10.5, 10.5, 30.0], "elements": "Si O O O O O Si Si Si O O Si O O O O Si O Si O O Si Si O O O Si O O Si O O Si Si O Si O Si O O Si Si Si O O O O O Si O O O O O O O O O Si O O O Si O Si O Si O O O Si O Hf Hf Hf O O O O O O O O O O O O Hf Hf Hf O O Hf Hf Hf O Hf Hf O Hf Hf O O O O O Hf O O O Hf Hf O Hf O O O Hf O Hf O O O O O O O O Hf O O O O O O Hf Hf Hf O Hf O O O O Nb O O O O Nb O Sn O O Nb Sn O O O Nb O O O Nb O O Nb O O O O", "tags": "111000101110100101011000000101000111100011001001010100101011011010010101222211222112211111121122212121211122111121112212211112222212212122211122111111111111111111111111111", "positions_angstrom": [[8.902, 6.496, 11.021], [9.098, 5.286, 9.973], [3.717, 9.963, 9.567], [1.648, 9.165, 5.748], [3.771, 7.743, 5.37], [7.476, 1.032, 6.011], [9.202, 5.576, 14.815], [8.667, 5.42, 8.424], [6.923, 6.184, 13.318], [10.125, 9.403, 12.403], [5.523, 3.271, 11.561], [5.131, 8.196, 6.157], [9.292, 1.402, 12.576], [7.151, 5.95, 8.304], [3.136, 3.356, 7.313], [1.534, 7.712, 13.471], [9.757, 3.975, 6.402], [7.582, 6.087, 11.863], [4.71, 3.02, 7.285], [8.465, 5.045, 16.147], [1.958, 4.23, 9.582], [0.182, 9.459, 6.364], [2.316, 7.725, 6.066], [6.136, 0.165, 8.033], [9.752, 8.157, 6.027], [8.655, 4.036, 7.59], [6.038, 0.501, 6.474], [0.1, 0.51, 10.356], [9.465, 2.635, 5.596], [2.32, 3.605, 11.063], [4.958, 1.707, 6.347], [1.26, 6.576, 5.647], [10.224, 6.617, 6.212], [3.273, 8.894, 10.732], [9.751, 3.098, 17.35], [4.889, 2.356, 10.387], [1.133, 7.728, 18.616], [5.891, 5.716, 7.315], [1.317, 1.88, 8.615], [0.708, 3.971, 7.119], [5.35, 10.234, 9.385], [1.183, 7.424, 15.042], [0.189, 0.71, 8.774], [9.818, 6.382, 7.783], [2.447, 6.937, 15.932], [0.458, 9.828, 7.94], [9.933, 0.17, 5.648], [1.712, 8.745, 11.084], [9.016, 1.282, 6.364], [0.97, 3.176, 11.812], [6.062, 6.858, 6.141], [5.566, 0.904, 10.493], [9.345, 1.273, 7.985], [4.539, 5.926, 8.207], [3.66, 7.461, 10.073], [2.402, 7.455, 7.676], [8.474, 7.867, 10.278], [9.585, 5.311, 5.474], [9.575, 0.191, 11.563], [3.186, 4.526, 12.12], [4.741, 8.423, 7.728], [4.143, 9.242, 12.061], [7.441, 8.966, 10.856], [5.104, 2.772, 8.83], [0.662, 8.172, 12.182], [5.697, 9.625, 5.651], [1.774, 3.389, 8.184], [10.296, 6.838, 11.784], [5.662, 4.224, 6.716], [5.827, 0.579, 13.904], [3.788, 7.325, 8.483], [6.135, 8.936, 9.933], [4.113, 4.584, 24.198], [7.613, 9.836, 24.216], [5.863, 1.919, 23.102], [7.613, 0.804, 22.824], [2.316, 7.227, 20.915], [6.971, 10.186, 20.251], [5.865, 8.542, 24.586], [4.114, 3.33, 22.613], [7.617, 8.585, 22.631], [6.943, 7.514, 18.694], [7.614, 2.163, 15.845], [5.861, 5.731, 24.631], [5.86, 0.485, 24.638], [4.307, 2.603, 14.341], [5.913, 2.126, 20.941], [5.644, 5.758, 18.443], [2.558, 0.783, 19.277], [4.006, 8.435, 20.476], [4.134, 7.072, 19.037], [4.113, 0.803, 22.816], [7.689, 8.405, 20.416], [0.734, 3.446, 20.372], [4.113, 9.838, 24.213], [0.613, 0.804, 22.817], [0.613, 4.585, 24.204], [7.499, 3.425, 20.408], [4.115, 8.583, 22.63], [2.245, 5.987, 18.984], [7.612, 4.583, 24.202], [0.955, 2.084, 18.956], [2.363, 0.488, 24.634], [4.338, 10.044, 19.311], [9.756, 0.444, 16.858], [3.697, 4.918, 17.871], [2.365, 7.173, 23.111], [9.36, 3.292, 24.577], [9.346, 2.778, 20.86], [4.174, 2.121, 18.984], [4.131, 3.388, 20.547], [0.548, 8.409, 20.464], [9.366, 8.544, 24.587], [5.938, 0.824, 19.083], [5.841, 7.634, 21.035], [6.765, 10.156, 17.484], [7.614, 6.059, 22.818], [9.362, 1.922, 23.106], [5.561, 7.08, 13.572], [9.365, 7.175, 23.112], [2.365, 5.732, 24.631], [2.428, 2.085, 20.991], [9.59, 9.29, 19.403], [9.361, 7.344, 21.051], [5.102, 1.458, 16.659], [2.364, 3.292, 24.569], [0.608, 3.331, 22.62], [9.364, 0.487, 24.638], [2.363, 1.921, 23.1], [7.613, 3.332, 22.616], [5.657, 4.666, 20.189], [9.363, 5.732, 24.632], [0.615, 6.056, 22.817], [0.532, 4.98, 19.186], [0.614, 8.582, 22.63], [4.103, 3.386, 16.425], [0.613, 9.838, 24.212], [5.864, 7.174, 23.11], [5.862, 3.29, 24.571], [0.044, 9.217, 17.463], [2.609, 4.627, 20.48], [2.393, 2.569, 16.776], [4.114, 6.057, 22.813], [2.363, 8.544, 24.584], [7.962, 3.658, 17.294], [0.136, 6.187, 15.128], [2.094, 9.776, 20.497], [8.877, 8.037, 16.874], [1.633, 0.064, 17.647], [0.577, 1.796, 16.891], [9.326, 4.409, 13.702], [10.352, 2.813, 13.339], [0.602, 8.763, 15.644], [8.188, 10.383, 10.8], [5.44, 9.28, 13.438], [4.269, 6.873, 15.228], [4.027, 4.935, 14.946], [5.762, 6.902, 16.563], [8.12, 6.68, 14.292], [7.135, 8.331, 16.871], [6.989, 8.766, 12.398], [6.843, 9.226, 15.179], [4.25, 8.823, 14.819], [6.486, 0.741, 15.713], [5.979, 4.126, 17.132], [7.829, 4.774, 18.878], [4.696, 3.92, 13.195], [6.367, 4.706, 13.691], [3.292, 2.326, 10.74], [7.362, 2.267, 18.743], [0.53, 2.14, 15.003]]}, "run_times": ["melt and quench of 2 cells with the learned potential PET-MAD, 64 runs (171 atoms): 3,361 to 6,929 s each on 4 vCPUs (AMD EPYC, Intel Xeon).", "r²SCAN relaxation, 128 runs (171 atoms): 155 to 892 s each on 16 vCPUs (AMD EPYC, Intel Xeon).", "HSE06 single point, 4 runs (171 atoms): 633 to 824 s each on 16 vCPUs (AMD EPYC, Intel Xeon)."]}